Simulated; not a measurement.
{"formula": "BaBrF", "space_group": "P4/nmm", "property": "infrared spectrum", "method": {"name": "r²SCAN+rVV10, from the harmonic vibrations at Γ and the Born charges, with the response to a field in r²SCAN", "program": "dft", "known_error": "In our tests of r²SCAN on 200 measured infrared and Raman lines of 41 crystals, half of the frequencies were within 1.6% and nine in ten within 7%, soft ones worst, but no intensity was compared with a measurement."}, "notes": ["By symmetry, the optical modes are 2A1g + B1g + 3Eg, seen in Raman spectra alone; and 2A2u + 2Eu, seen in infrared spectra alone.", "Only a few kinds of bond are examined in naming a mode's motion, so it may also stretch others.", "The lines are at their harmonic, transverse frequencies. Stability away from Γ wasn't calculated. Intensities are areas, averaged over directions and for a mole of the formula as it's written. A relative one has the largest as 100, and is null where symmetry forbids the line. Brackets give the direction of the field that is absorbed. Only the main shares of the kinetic energy are given.", "The remaining notes are on the crystal's structure and ground state.", "The gap of a halide in r²SCAN+rVV10 is typically 25 to 35% too narrow, by our tests."], "values": {"infrared_active_lines": 4, "strongest_line_cm-1": 207, "its_intensity_km_per_mol": 281, "total_intensity_km_per_mol": 549, "highest_polar_longitudinal_frequency_cm-1": 328, "lines": [{"frequency_cm-1": 77, "symmetry": "Eg", "relative_intensity": null, "raman_active": true, "kinetic_energy": "Ba 61%, Br 38%"}, {"frequency_cm-1": 98, "symmetry": "A2u (∥ c)", "relative_intensity": 21, "raman_active": false, "kinetic_energy": "Br 63%, Ba 37%"}, {"frequency_cm-1": 99, "symmetry": "Eu (⊥ c)", "relative_intensity": 27, "raman_active": false, "kinetic_energy": "Br 66%, Ba 32%"}, {"frequency_cm-1": 107, "symmetry": "A1g", "relative_intensity": null, "raman_active": true, "kinetic_energy": "Br 88%"}, {"frequency_cm-1": 113, "symmetry": "Eg", "relative_intensity": null, "raman_active": true, "kinetic_energy": "Br 62%, Ba 37%"}, {"frequency_cm-1": 126, "symmetry": "A1g", "relative_intensity": null, "raman_active": true, "kinetic_energy": "Ba 88%"}, {"frequency_cm-1": 207, "symmetry": "Eu (⊥ c)", "relative_intensity": 100, "raman_active": false, "kinetic_energy": "F 90%", "motion": "stretches Ba–F"}, {"frequency_cm-1": 216, "symmetry": "B1g", "relative_intensity": null, "raman_active": true, "kinetic_energy": "F 100%", "motion": "stretches Ba–F"}, {"frequency_cm-1": 239, "symmetry": "Eg", "relative_intensity": null, "raman_active": true, "kinetic_energy": "F 98%", "motion": "stretches Ba–F"}, {"frequency_cm-1": 271, "symmetry": "A2u (∥ c)", "relative_intensity": 48, "raman_active": false, "kinetic_energy": "F 92%", "motion": "stretches Ba–F"}]}, "structure": {"origin_choice": 2, "cell": {"a": 4.497, "c": 7.394}, "sites": [["Ba", "2c", 0.25, 0.25, 0.1913], ["Br", "2c", 0.25, 0.25, 0.6506], ["F", "2a", 0.75, 0.25, 0]], "relaxed_in": "r²SCAN+rVV10", "starting_structure": "a measured one from the Crystallography Open Database"}, "ground_state": {"method": "r²SCAN+rVV10", "program": "dft", "energy_above_hull_meV_per_atom": 0, "magnetic_order": "none"}, "notes_on_the_results": {"notes": ["The Born charges, as means over directions and each element's atoms, are 2.70 for Ba, −1.22 for Br and −1.48 for F."]}, "run_times": {"this_property": ["r²SCAN+rVV10 finite-difference Γ-point phonons with their ground state (6 atoms, 75 k-points): 12 s on 16 vCPUs (AMD EPYC).", "r²SCAN DFPT permittivity and Born charges with their ground state (6 atoms, 75 k-points, further k-points of its own for the field's response): 16 s on 4 vCPUs (AMD EPYC).", "Together these used 4.3 vCPU-minutes."]}}